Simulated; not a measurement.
{"formula": "TlCdBr3", "space_group": "Pnma", "property": "electronic permittivity and Born charges", "method": {"name": "HSE06 perturbation theory, with the ions held, on the structure from r²SCAN+rVV10", "program": "dft", "known_error": "In our tests of HSE06 on 19 crystals without moments, the electronic permittivity was typically 2% from the measured one, and at worst 35% too low."}, "notes": ["The indices and the reflectance, at normal incidence, hold well below the gap and above the vibrations, and the polarisability is by Clausius and Mossotti's relation. A single permittivity is a mean over directions, and the single index and the reflectance follow from the mean electronic permittivity. The principal indices are listed lowest first, and the birefringence is their spread.", "Tensors have x along a and y in the plane of a and b, and a Born tensor is that of the atom at its site's listed position, with a row for each direction of the field. An element's sites are numbered in the structure's order.", "The structure's stability wasn't tested in HSE06.", "The values leave out spin–orbit coupling.", "The remaining notes are on the crystal's structure and ground state.", "Without spin–orbit coupling, the gap in r²SCAN+rVV10 of a halide of Tl or Pb is typically about 10% too narrow.", "With spin–orbit coupling a gap in r²SCAN+rVV10 is usually too narrow, so it needn't be nearer the real one than the gap without."], "caution": "Some of these results are doubtful; see the notes after them.", "structure": {"cell": {"a": 9.331, "b": 4.115, "c": 15.331}, "sites": [["Tl", "4c", 0.0666, 0.25, 0.1758], ["Cd", "4c", 0.3333, 0.25, 0.9431], ["Br", "4c", 0.2093, 0.25, 0.7856], ["Br", "4c", 0.3361, 0.25, 0.5067], ["Br", "4c", 0.4744, 0.25, 0.1056]], "relaxed_in": "r²SCAN+rVV10", "starting_structure": "a measured one from the Crystallography Open Database"}, "values": {"electronic_permittivity": 4.44, "refractive_index": 2.11, "principal_refractive_indices": [2.105, 2.107, 2.108], "birefringence": 0.003, "reflectance_below_the_gap": 0.127, "electronic_polarisability_Å3_per_formula_unit": 18.8, "electronic_permittivity_tensor": [[4.43, 0, 0], [0, 4.44, 0], [0, 0, 4.44]], "born_charges_e": [{"site": "Tl", "mean": 2.01, "tensor": [[2.16, 0, 0.08], [0, 1.79, 0], [0.18, 0, 2.08]]}, {"site": "Cd", "mean": 2.59, "tensor": [[2.45, 0, 0.24], [0, 2.86, 0], [0.12, 0, 2.46]]}, {"site": "Br1", "mean": -1.63, "tensor": [[-1.88, 0, 0.23], [0, -1.45, 0], [0.15, 0, -1.55]]}, {"site": "Br2", "mean": -1.56, "tensor": [[-1.33, 0, -0.29], [0, -1.84, 0], [-0.29, 0, -1.49]]}, {"site": "Br3", "mean": -1.42, "tensor": [[-1.4, 0, -0.25], [0, -1.35, 0], [-0.14, 0, -1.49]]}]}, "ground_state": {"method": "r²SCAN+rVV10", "program": "dft", "energy_above_hull_meV_per_atom": 0, "magnetic_order": "none"}, "notes_on_the_results": {"notes": ["Those differ slightly, which adds to the error of any difference between the runs, and can by itself fail a check.", "The field's k-mesh was a little too coarse. So HSE06's response is corrected by two thirds of the change that r²SCAN shows from that mesh to a converged one, since HSE06's electronic permittivity changed by about that share in our tests. Uncorrected, the mean electronic permittivity is 4.37."]}, "run_times": {"this_property": ["HSE06 single point (20 atoms, 6 k-points): 14 s on 16 vCPUs (AMD EPYC).", "HSE06 DFPT permittivity and Born charges with their ground state (20 atoms, 6 k-points): 12 min on 32 vCPUs (AMD EPYC).", "r²SCAN DFPT permittivity and Born charges with their ground state (20 atoms, 6 k-points): 66 s on 16 vCPUs (AMD EPYC).", "r²SCAN DFPT permittivity and Born charges with their ground state (20 atoms, 16 k-points, further k-points of its own for the field's response): 24 s on 16 vCPUs (AMD EPYC).", "Together these used 6.7 vCPU-hours."]}}